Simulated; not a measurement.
{"formula": "LiSn(NH2)3", "space_group": "P2_1/c", "property": "refractive index and optical absorption", "method": {"name": "r²SCAN+rVV10 by independent particles, moved to HSE06's gap, without excitons, local fields, phonons or spin–orbit coupling", "program": "dft", "known_error": "In our tests on 54 crystals with direct gaps over 1.2 eV, it missed the refractive index measured below the gap by 3% on average, while Abbe numbers were about a quarter too high, and absorption near the edge was often only half the measured."}, "notes": ["Local fields would lower the index and the absorption most for light polarised perpendicular to its layers. In our tests on four layered semiconductors, that index less the one within the layers was 0.2 to 0.6 too high, so a large birefringence may be half the real one, and a small one many times too small or of the wrong sign.", "The onsets share the error of HSE06's gap. In our tests on 150 semiconductors to which it gave 1 to 4 eV, HSE06 missed the measured gap by 0.3 eV on average, and was up to about 1 eV too narrow in ionic ones.", "The remaining notes are on the crystal's structure and ground state.", "The gap in r²SCAN+rVV10 is typically 20 to 30% too narrow, by our tests."], "structure": {"cell": {"a": 7.978, "b": 7.034, "c": 11.637, "beta": 134.88}, "sites": [["Li", "4e", 0.122, 0.012, 0.4703], ["Sn", "4e", 0.2041, 0.6451, 0.7275], ["N", "4e", 0.1617, 0.2226, 0.9267], ["N", "4e", 0.2511, 0.6978, 0.9307], ["N", "4e", 0.2537, 0.5589, 0.1974], ["H", "4e", 0.1969, 0.6679, 0.4245], ["H", "4e", 0.2078, 0.2171, 0.8647], ["H", "4e", 0.2753, 0.1362, 0.0245], ["H", "4e", 0.2891, 0.0191, 0.7863], ["H", "4e", 0.4072, 0.5486, 0.2256], ["H", "4e", 0.4267, 0.6944, 1.0355]], "relaxed_in": "r²SCAN+rVV10", "starting_structure": "a calculated one from the Materials Project"}, "values": {"refractive_index_at_long_wavelengths": 1.84, "electronic_permittivity": 3.38, "refractive_index_at_589_nm": 1.91, "refractive_index_at_589_nm_by_polarisation": {"along b": 1.89, "at 19° from a": 1.91, "at 64° from c": 1.93}, "birefringence_at_long_wavelengths": 0.03, "birefringence_at_589_nm": 0.044, "abbe_number": 15, "onset_of_direct_absorption_at_1_per_μm_eV": 3.79, "onset_above_band_gap_eV": 0.06, "onset_of_direct_absorption_at_10_per_μm_eV": 4.03, "direct_absorption_at_589_nm_per_μm": 0, "efficiency_of_an_ideal_solar_cell_0.5_μm_thick_by_direct_absorption_percent": 0.3}, "ground_state": {"method": "r²SCAN+rVV10", "program": "dft", "energy_above_hull_meV_per_atom": 0, "magnetic_order": "none"}, "notes_on_the_results": {"notes": ["Every transition is moved up by 0.61 eV, which makes the least direct gap 3.79 eV, as in HSE06. The band gap in HSE06 is 3.72 eV, and without phonons nothing is absorbed between the two.", "The transition across r²SCAN+rVV10's least direct gap, at Γ, is allowed: its Kane energy 2|p|²/m is 2.22 eV, as a mean over polarisations. That is summed over the 2 transitions within about 0.03 eV of the lowest.", "Some polarisation reaches 1 per μm at 3.79 eV, and at 4.04 eV all of them do, a spread of 0.25 eV. The first polarisation lies nearly perpendicular to the ab plane and the last along b, 90° apart.", "Up to 11 eV, the mean ε₂, smoothed, has peaks of 4.4 at 4.5 eV and 2.6 at 6.7 eV."]}, "run_times": {"this_property": ["HSE06 single point with band energies (44 atoms, 12 k-points, bands at 8 k-points): 34 s on 16 vCPUs (AMD EPYC).", "r²SCAN+rVV10 single point with independent-particle optics, 2 runs (44 atoms, 36 k-points): 19 s (1 k-point for the optics, 63 empty bands) and 5.9 min (110 empty bands) on 16 vCPUs (AMD EPYC).", "Together these used 1.8 vCPU-hours."]}}